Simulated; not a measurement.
{"formula": "YZn3", "space_group": "Cmcm", "property": "orbital make-up of the electronic states", "method": {"name": "r²SCAN, with Löwdin's projections of the states", "program": "our DFT code", "known_error": "In our tests on 61 crystals, our DFT code and VASP agreed within 0.05 eV on a centre and 1 point on a share nine times in ten, but another choice of orbitals often changes a share by 10 to 60% of itself, and typically moves a centre by 0.1 eV, or by 0.3 for an early metal's d and 0.7 for a metal's p."}, "notes": ["Our DFT code projects the states on free atoms' orbitals, made orthogonal by Löwdin's method, and our own script averages over energy, so counts and shares are approximate.", "A shell's centre is the mean energy of the middle 80% of its filled states, over all its element's atoms, and its marks are the means around their 10% and 90% points. Its count includes its share of the bonds, so a formally empty shell has one too.", "In our tests against measurement (in arXiv:1505.05245 and arXiv:2007.11150), r²SCAN put the d states of Zn and Cd 1.6 to 3.2 eV too high.", "Energies are from the Fermi level, and states are counted down to −17 eV. A shell may have gaps between its marks, so its centre is a mean and needn't be a level. Weight in a distant band can pull a mark far out, and the centre too.", "Densities of states are of both spins, and are converged to about 5%, except beside narrow peaks and in dips. Those at the Fermi level are averaged over about 0.1 eV, so beside a steep edge they take in its tail.", "The rest of the states lies in shells that aren't named, such as most elements' outer s, or in no orbital, as between the atoms. Most metals' empty p shells aren't projected on, so their neighbours' counts and shares take in part of that weight.", "The d shell of Y is wide enough to take in part of the neighbours' states, so its weight in the filled states and at the Fermi level can be too high."], "structure": {"cell": {"a": 6.488, "b": 10.496, "c": 4.318}, "sites": [["Y", "4c", 0, 0.152, 0.25], ["Zn", "4c", 0, 0.6536, 0.25], ["Zn", "8g", 0.2041, 0.4206, 0.25]], "relaxed_in": "r²SCAN", "starting_structure": "a calculated one from the Open Quantum Materials Database"}, "values": {"filled_shells": {"Y 4d": {"electrons_per_atom": 2.9, "centre_eV": -1.75, "lower_mark_eV": -5.4, "upper_mark_eV": -0.2}, "Zn 3d": {"electrons_per_atom": 10.0, "centre_eV": -7.41, "lower_mark_eV": -7.9, "upper_mark_eV": -7.0}}, "states_at_the_fermi_level_per_eV_per_atom": 0.43, "mean_states_per_eV_per_atom_in_ranges_from_the_fermi_level": {"−1.5 to 0 eV": 0.48, "−0.3 to 0 eV": 0.54, "0 to 0.3 eV": 0.41, "0 to 1.5 eV": 0.4}, "shares_at_the_fermi_level_percent": {"Y 4d": 59, "Zn 3d": 2, "the rest": 39}, "states_at_the_fermi_level_per_eV_per_atom_of_its_element": {"Y 4d": 1.03, "Zn 3d": 0.01}}, "ground_state": {"method": "r²SCAN", "program": "our DFT code", "energy_above_hull_meV_per_atom": 54, "magnetic_order": "none"}, "notes_on_the_results": {"notes": ["Within 1.5 eV of the Fermi level the density of states, per eV and atom and averaged over about 0.1 eV, is highest (0.60) at −0.30 eV. Within 1.5 eV of the Fermi level it is lowest (0.31) at +1.40 eV.", "The remaining notes are on the crystal's structure and ground state.", "The crystal lies 54 meV per atom above another structure of this formula, a measured one (COD 2106397) in space group Pnma."]}, "run_times": {"this_property": ["Our DFT code, r²SCAN single point with density of states (8 atoms, 392 k-points, 2,160-point k-mesh for the density of states): 14 s on 16 vCPUs (AMD EPYC)."]}}